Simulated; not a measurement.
{"formula": "Sn3SbAs4", "space_group": "Cmmm", "property": "relaxed structure and formation energy", "method": {"name": "r²SCAN", "program": "dft", "known_error": "On compounds other than oxides and halides in our tests, it missed measured formation enthalpies by 0.06 eV per atom and volumes by 1.6% on average. Its competing phases and elements may have used any of our builds. Put on one zero, their energies agreed within 0.13 meV per atom in nine of ten, but about one magnetic run in fifty ended in another state."}, "notes": ["A learned potential took the relaxation's first steps, and DFT finished it. No distortion of lower symmetry was looked for, except any that an order of spins or orbitals brings, so the crystal may be unstable against one.", "The values with spin–orbit coupling rest on a further run, with no atom moved. All the others leave it out.", "The hull is built from a list of measured and predicted phases of these elements, in the same method. Most of those were relaxed by a learned potential and then loosely by DFT, which in a few left the potential's cell as it was.", "The states at the Fermi level are averaged over about 0.1 eV.", "A label such as Sn1 counts that element's sites, in the structure's order.", "Our list of phases has no other structure of this formula, so none was compared.", "r²SCAN puts grey tin, the reference for Sn, about 0.1 eV per atom too far below white tin, the metal (against the real difference in Mehl et al., arXiv:2010.07168). So a metal's formation energy can be about 0.1 eV too high for each Sn atom, as our fit to measured intermetallics also finds, with a wide scatter. That changes its energy above the hull only where elemental Sn is a competing phase."], "values": {"formation_energy_eV_per_atom": -0.008, "energy_above_hull_meV_per_atom": 51, "cohesive_energy_eV_per_atom": 2.98, "band_gap_eV": 0.0, "states_at_fermi_level_per_eV_per_atom": 0.37, "unenhanced_sommerfeld_coefficient_mJ_per_K2_per_mol_of_atoms": 0.88, "density_g_per_cm3": 6.73, "volume_Å3_per_atom": 23.99, "magnetic_order": "none", "formation_energy_with_spin_orbit_eV_per_atom": -0.003, "band_gap_with_spin_orbit_eV": 0.0, "states_at_fermi_level_with_spin_orbit_per_eV_per_atom": 0.38, "dimensions_of_bonding": 3, "is_polar": false, "nearest_neighbours_Å": {"Sb–As": 2.88, "Sn–As": 2.88}, "neighbours": {"Sn1": "6 As at 2.88 Å [SnAs₆ octahedron]", "Sn2": "6 As (2 at 2.88 and 4 at 2.89 Å) [SnAs₆ octahedron]", "Sb": "6 As (2 at 2.88 and 4 at 2.89 Å) [SbAs₆ octahedron]", "As1": "4 Sn at 2.88 Å and 2 Sb at 2.89 Å", "As2": "5 Sn (1 at 2.88 and 4 at 2.89 Å) and 1 Sb at 2.88 Å"}, "lowest_mixture_of_other_formulas": [{"formula": "SnAs", "space_group": "C2/m", "share_of_atoms": 0.5, "formation_energy_eV_per_atom": -0.077, "structure_is_by_analogy": true}, {"formula": "SnAs2", "space_group": "Pbam", "share_of_atoms": 0.375, "formation_energy_eV_per_atom": -0.054, "structure_is_by_analogy": true}, {"formula": "Sb", "share_of_atoms": 0.125}], "energy_above_that_mixture_meV_per_atom": 51}, "structure": {"cell": {"a": 8.166, "b": 11.523, "c": 4.08}, "sites": [["Sn", "2a", 0, 0, 0], ["Sn", "4f", 0.25, 0.25, 0.5], ["Sb", "2b", 0.5, 0, 0], ["As", "4h", 0.2489, 0, 0.5], ["As", "4i", 0, 0.2498, 0]], "relaxed_in": "r²SCAN", "before_relaxation": {"source": "a calculated one from the Alexandria database", "space_group": "Cmmm", "cell": {"a": 8.209, "b": 11.614, "c": 4.125}, "sites": [["Sn", "2a", 0, 0, 0], ["Sn", "4f", 0.25, 0.25, 0.5], ["Sb", "2b", 0.5, 0, 0], ["As", "4h", 0.2497, 0, 0.5], ["As", "4i", 0, 0.25, 0]]}}, "notes_on_the_results": {"notes": ["Through its 6 As, Sn1 shares edges with 10 Sn and 2 Sb, and corners with 6 Sb. Through its 6 As, Sn2 shares edges with 8 Sn and 4 Sb, and corners with 6 Sn (Sn–As–Sn 180°). Through its 6 As, Sb shares edges with 10 Sn and 2 Sb, and corners with 6 Sn.", "The formation energy is relative to grey Sn, rhombohedral Sb and black As (not its usual form).", "No moments survive from a start with parallel spins."]}, "run_times": {"relaxation_and_ground_state": ["The learned potential PET-MAD, first guess at the structure, which DFT may not use (8 atoms): 15 s on 4 vCPUs (AMD EPYC).", "r²SCAN single point, 4 runs (8 atoms): from 8 s (180 k-points, light settings) to 17 s (432 k-points) on 4 vCPUs (AMD EPYC), summing to 51 s.", "r²SCAN relaxation, 2 runs (8 atoms): 10 s (224 k-points, 5 steps) and 12 s (432 k-points, 4 steps) on 16 vCPUs (AMD EPYC).", "r²SCAN single point with band energies (8 atoms, 240 k-points, bands at 185 k-points): 13 s on 16 vCPUs (AMD EPYC).", "r²SCAN single point with density of states (8 atoms, 96 k-points, 768-point k-mesh for the density of states): 21 s on 4 vCPUs (AMD EPYC).", "r²SCAN+SOC single point with density of states (8 atoms, 96 k-points, 768-point k-mesh for the density of states): 22 s on 16 vCPUs (AMD EPYC).", "Together these used 21 vCPU-minutes."]}}